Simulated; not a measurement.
{"formula": "LaVO4", "space_group": "P4/nbm", "property": "lattice thermal conductivity", "of": {"temperature_K": 600}, "method": {"name": "the phonons' Boltzmann equation with three-phonon, four-phonon and isotope scattering, and wave-like tunnelling between branches, on forces from r²SCAN", "program": "The DFT code, phono3py 4.13 and FourPhonon 1.3, with our own scripts for the force constants", "known_error": "In our test of r²SCAN near 300 K on 7 crystals with such strongly damped phonons, it was typically a factor of 1.4 from the measured value, and mostly too low."}, "notes": ["The crystal is taken as perfectly ordered, and any mixing of its elements on one kind of site, as in a solid solution, would usually lower the conductivity, and greatly if their masses differ widely.", "The conductivity is a mean over directions, for the perfect lattice as it is at 0 K, whether or not that survives to this temperature.", "The force constants were fitted to the forces in 76 randomly displaced supercells, with Born charges found by perturbation theory with r²SCAN.", "The strongest bonds set the cubic forces' share, which says little of a loosely held atom.", "The carriers' medians are weighted by the heat that each mode carries, and that of the free path needn't be the product of the other two. These medians follow whichever modes still carry the heat, so more scattering can raise them.", "Branches are counted from the lowest at each wavevector.", "The phonons' mesh has 729 wavevectors, and a listed mode's share of the heat is that of all its equivalent wavevectors together. The modes nearest Γ also stand for the longer waves that the mesh misses, so their shares, and those of the lowest frequencies, depend on the mesh.", "Tunnelling between branches is in the conductivity, and is left out of the shares of the heat and of the medians.", "Wavevectors q are in the reciprocal axes of the conventional cell.", "The remaining notes are on the crystal's structure and ground state.", "In our tests on thirteen oxides of pentavalent V, the gap in r²SCAN was from 13% narrower than the measured one to 30% wider, and more often wider."], "caution": "Some of these results are doubtful; see the notes after them.", "values": {"conductivity_W_per_m_K": 3.4, "conductivity_by_axis_W_per_m_K": {"a": 3.3, "b": 3.3, "c": 3.5}, "isotopically_pure_conductivity_W_per_m_K": 3.4, "conductivity_in_100_nm_grains_W_per_m_K": 2.9, "frequency_below_which_heat_is_carried_in_100_nm_grains_cm-1": {"50%": 94, "90%": 424}, "percent_of_heat_by_the_lowest_three_branches_in_100_nm_grains": 53, "lattice_thermal_diffusivity_mm2_per_s": 1.2, "isochoric_heat_capacity_MJ_per_m3_K": 2.85, "heat_carriers": {"median_free_path_nm": 7.3, "median_speed_km_per_s": 2.9, "median_lifetime_ps": 2.4, "percent_of_heat_capacity_that_carries_half_the_heat": 1.9}, "frequency_below_which_heat_is_carried_cm-1": {"50%": 80, "90%": 401}, "percent_of_heat_by_frequency_cm-1": {"0 to 100": 60, "100 to 200": 18, "200 to 300": 7, "300 to 400": 5, "400 to 500": 3, "500 to 600": 0, "600 to 700": 0, "700 to 800": 4, "over 800": 4}, "percent_of_heat_by_branch": {"1": 24, "2": 19, "3": 16, "4": 8, "5": 4, "6": 2, "7 to 36": 26}, "modes_that_carry_the_most_heat": [{"branch": 1, "at": "q = (1/9, 0, 0)", "equivalent_wavevectors": 4, "frequency_cm-1": 19, "speed_km_per_s": 2.9, "lifetime_ps": 44, "percent_of_heat": 3.0}, {"branch": 1, "at": "q = (1/9, 1/9, 1/9)", "equivalent_wavevectors": 8, "frequency_cm-1": 34, "speed_km_per_s": 2.7, "lifetime_ps": 26, "percent_of_heat": 2.8}, {"branch": 1, "at": "q = (1/9, 0, 1/9)", "equivalent_wavevectors": 8, "frequency_cm-1": 29, "speed_km_per_s": 2.9, "lifetime_ps": 19, "percent_of_heat": 2.7}, {"branch": 2, "at": "q = (1/9, 0, 1/9)", "equivalent_wavevectors": 8, "frequency_cm-1": 34, "speed_km_per_s": 3.5, "lifetime_ps": 12, "percent_of_heat": 2.5}, {"branch": 3, "at": "q = (1/9, 0, 1/9)", "equivalent_wavevectors": 8, "frequency_cm-1": 63, "speed_km_per_s": 5.9, "lifetime_ps": 4.2, "percent_of_heat": 2.4}, {"branch": 3, "at": "q = (0, 0, 1/9)", "equivalent_wavevectors": 2, "frequency_cm-1": 48, "speed_km_per_s": 6.1, "lifetime_ps": 11, "percent_of_heat": 2.3}, {"branch": 2, "at": "q = (1/9, 0, 0)", "equivalent_wavevectors": 4, "frequency_cm-1": 23, "speed_km_per_s": 3.6, "lifetime_ps": 20, "percent_of_heat": 2.1}, {"branch": 3, "at": "q = (1/9, 0, 0)", "equivalent_wavevectors": 4, "frequency_cm-1": 37, "speed_km_per_s": 5.6, "lifetime_ps": 8.0, "percent_of_heat": 2.1}], "heat_capacity_weighted_anharmonic_linewidth_percent_of_frequency": 4.6, "cubic_forces_at_classical_thermal_displacements_percent_of_harmonic": 21, "four_phonon_percent_of_heat_carrying_phonons_scattering": 9, "tunnelling_percent_of_conductivity": 15}, "structure": {"origin_choice": 2, "cell": {"a": 5.789, "c": 4.788}, "sites": [["La", "2a", 0.25, 0.25, 0], ["V", "2d", 0.75, 0.25, 0.5], ["O", "8m", 0.0877, 0.9123, 0.2705]], "relaxed_in": "r²SCAN", "starting_structure": "a guess, made by putting other elements into a known structure and scaling its cell"}, "ground_state": {"method": "r²SCAN", "program": "dft", "energy_above_hull_meV_per_atom": 69, "magnetic_order": "none"}, "notes_on_the_results": {"notes": ["The conductivity would be 9% higher without four-phonon scattering, and unchanged in the relaxation-time approximation.", "Our own correction for the longest sound waves, which phono3py's mesh samples poorly, gives 9% of the conductivity.", "The grains' walls are taken to scatter every phonon. The conductivity in grains includes 0.50 W/(m K) of tunnelling, which was calculated again with the walls' scattering added to the modes' widths.", "Tunnelling isn't calculated again for the mean values without four-phonon scattering and with one isotope of each element, but is held at 0.50 W/(m K).", "By the fitted force constants, the lowest optical mode at Γ is 91 cm⁻¹, moving the atoms mostly along c, with 96% of its kinetic energy on La; and the lowest mode of the waves that double the cell, at A, is 50 cm⁻¹, with 45% of its kinetic energy on La, 33% on V and 22% on O. A mode can be low because its atoms are heavy, so these shares needn't show which atom is held most loosely.", "At 600 K its phonons are strongly damped. Heat then also shifts their frequencies, which is left out, and can change the value by a third or more.", "A separate calculation of its harmonic spectrum, by frozen waves, found no imaginary mode at its own wavevectors.", "The remaining notes are on the crystal's structure and ground state.", "The crystal's relaxation began in space group P2/c with 12 atoms in the primitive cell, and ended within 0.03 Å of the higher symmetry of space group P4/nbm.", "The crystal lies 69 meV per atom above another structure of this formula, one from the Materials Project in space group I4_1/amd.", "Another structure of this formula, a measured one (COD 2300278) in space group P2_1/c, lies 59 meV per atom below the crystal."]}, "run_times": {"this_property": ["Drawing of randomly displaced supercells: 2 s on 4 vCPUs (AMD EPYC).", "r²SCAN single point, 40 runs: from 12 s (48 atoms, 6 k-points) to 21 s (36 atoms, 12 k-points) on 4 vCPUs (AMD EPYC), summing to 12 min.", "r²SCAN single point, 40 runs: from 5 s (48 atoms, 12 k-points) to 20 s (60 atoms, 6 k-points) on 16 vCPUs (AMD EPYC), summing to 7.1 min.", "r²SCAN DFPT permittivity and Born charges with their ground state (12 atoms, 96 k-points): 1.7 min on 16 vCPUs (AMD EPYC).", "phono3py and FourPhonon, phonon Boltzmann transport with three-phonon scattering and randomly sampled four-phonon processes, after a fit of force constants to given forces (12 atoms, 729 three-phonon q-points): 2.8 min on 16 vCPUs (AMD EPYC).", "Together these used 3.9 vCPU-hours."]}}